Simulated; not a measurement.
{"formula": "Co2P2O7", "space_group": "C2/c", "property": "refractive index and optical absorption", "method": {"name": "r²SCAN+U by independent particles, moved to HSE06's gap, without excitons, local fields, phonons or spin–orbit coupling", "program": "dft", "known_error": "We have no test on magnets, and in our tests on 54 other crystals with direct gaps over 1.2 eV, it missed the refractive index measured below the gap by 3% on average."}, "notes": ["In a magnet one shift for all transitions is crude, and those within an ion's own shell, which colour many such crystals, are missing.", "The onsets share the error of HSE06's gap. In our tests on 44 magnetic insulators of 3d metals, HSE06 missed the measured gap, mostly an edge of absorption, by 0.7 eV on average, and was usually too wide.", "Coordinates of k are in the reciprocal axes of the conventional cell.", "The remaining notes are on the crystal's structure and ground state.", "In our tests on oxides, the gap in r²SCAN with a U missed measured ones by 0.5 eV on average, and was about as often too wide as too narrow.", "r²SCAN+U can choose the wrong magnetic order, or give one to a crystal that really has none."], "structure": {"cell": {"a": 6.839, "b": 8.352, "c": 9.095, "beta": 106.94}, "sites": [["Co", "8f", 0.0266, 0.1826, 0.481], ["P", "8f", 0.1986, 0.4903, 0.7042], ["O", "4e", 0, 0.5618, 0.25], ["O", "8f", 0.1315, 0.0075, 0.6435], ["O", "8f", 0.1642, 0.3585, 0.1108], ["O", "8f", 0.239, 0.3445, 0.6157]], "relaxed_in": "r²SCAN+U (U = 2.3 eV on Co)", "starting_structure": "a calculated one from the Alexandria database"}, "values": {"refractive_index_at_long_wavelengths": 1.7, "electronic_permittivity": 2.9, "refractive_index_at_589_nm": 1.72, "refractive_index_at_589_nm_by_polarisation": {"at 32° from c": 1.69, "at 49° from a": 1.72, "along b": 1.75}, "birefringence_at_long_wavelengths": 0.057, "birefringence_at_589_nm": 0.061, "abbe_number": 57, "onset_of_direct_absorption_at_1_per_μm_eV": 4.71, "onset_above_band_gap_eV": 0.09, "onset_of_direct_absorption_at_10_per_μm_eV": 6.33, "direct_absorption_at_589_nm_per_μm": 0, "efficiency_of_an_ideal_solar_cell_0.5_μm_thick_by_direct_absorption_percent": 0.0}, "ground_state": {"method": "r²SCAN+U", "program": "dft", "energy_above_hull_meV_per_atom": 9, "magnetic_order": "antiferromagnetic"}, "notes_on_the_results": {"notes": ["Every transition is moved up by 1.14 eV, which makes the least direct gap 4.63 eV, as in HSE06. That is also its band gap.", "The transition across r²SCAN+U's least direct gap, at the zone-boundary point k = (0.5, 0.5, 0), is forbidden or nearly so: its Kane energy 2|p|²/m is under 0.01 eV. No transition at that point up to 3.0 eV higher has a mean Kane energy of 1 eV.", "Some polarisation reaches 1 per μm at 4.68 eV, and at 5.02 eV all of them do, a spread of 0.34 eV. The first polarisation lies along b and the last at 6° from c, 90° apart. In between, the strongest absorption falls back to 1.4 per μm, at 4.78 eV.", "The remaining notes are on the crystal's structure and ground state.", "The crystal lies 9 meV per atom above another structure of this formula, a measured one (COD 2006658) in space group P2_1/c."]}, "run_times": {"this_property": ["HSE06 single point with band energies (22 atoms, 30 k-points, bands at 5 k-points, spin-polarised): 93 s on 16 vCPUs (AMD EPYC).", "r²SCAN+U single point with independent-particle optics (22 atoms, 144 k-points, 72-point k-mesh for the optics, 164 bands, k·p interpolation between the k-points, spin-polarised): 83 s on 16 vCPUs (AMD EPYC).", "r²SCAN+U single point with independent-particle optics (22 atoms, 144 k-points, 1 k-point for the optics, 53 empty bands, spin-polarised): 1.9 min on 16 vCPUs (AMD EPYC).", "Together these used 78 vCPU-minutes."]}}